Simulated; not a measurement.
{"material": "amorphous In₂O₃ on 4H-SiC", "family": "amorphous insulators on GaN and silicon carbide", "design": {"channel": "4H-SiC", "host": "In", "guest": null, "share": 0.4, "nitrogen": 0}, "what": "band alignment of amorphous In₂O₃ on 4H-SiC(0001)", "method": "The line-up is the mean of 10 stacks in r²SCAN, and the insulator's edges are the median of 6 vibrating cells in dielectric-dependent PBE0. All were quenched with the learned potential PET-MAD. The channel's edges are HSE06's, with spin–orbit coupling. The code is our DFT code, but for the channel's lattice and spin–orbit shift and the permittivity, which are VASP's. The interfaces are abrupt, with no interlayer. A stack has a gap if r²SCAN gives it over 0.3 eV at its one k-point. The others are averaged in, and the barriers are unsound if they are the majority. The optical permittivity is from r²SCAN in VASP.", "check_against_measurements": {"summary": "Barriers for holes were compared with 18 photoemission values from three groups, mostly of simple oxides on GaN. A change of insulator within one group's values was 0.63 eV off, against 1.03 eV for predicting no change, but among the metal oxides alone it was hardly better than predicting no change. Barriers for electrons failed the same check (1.6 eV off, no better than no change), and oxynitrides, the interface's own dipole and the other properties are unchecked.", "properties": {"barrier for holes": {"bar": "missed, with an error in a change of 0.63 eV, where 0.5 was allowed and predicting no change gives 1.03", "least_change_taken_as_resolved": "0.65 eV"}}, "failed": {"barrier for electrons": "an error in a change of 1.63 eV, against a bar of 0.50 and 1.60 for predicting no change"}}, "caveats": ["The hybrid's gaps of these glasses can miss those of real films by about 2 eV either way. Silica's is 9.9 eV against a measured 8.9 (Afanas'ev and Stesmans, 2000), and MgO's barriers on GaN are 2.3 eV for holes and 0.1 for electrons, against a measured 1.2 and 2.8 (Supardan and colleagues, 2019)."], "caution": "Some of these results are doubtful; see the notes after them.", "percent_of_stacks_with_a_gap": 60.0, "channel_gap_ev": 3.137, "values": {"electron_barrier_ev": -2.971, "hole_barrier_ev": 2.187, "insulator_gap_ev": 2.353, "density_g_cm3": 6.756, "optical_permittivity": 4.664}, "standard_errors_of_sampling": {"electron_barrier_ev": 0.086, "hole_barrier_ev": 0.085, "insulator_gap_ev": 0.05, "density_g_cm3": 0.048, "optical_permittivity": 0.049}, "definitions": "The barrier for holes is the channel's valence edge less the insulator's, and that for electrons is the insulator's conduction edge less the channel's. By our own rule, the glass's valence edge passes over one filled level for every 20 anions, which in oxides usually puts it 0.2 to 0.7 eV under the highest, and with nitrogen can put it further. Its conduction edge passes over up to as many empty levels that are spread over fewer than ten atoms.", "notes_on_the_results": {"known_limit": "Against 12 measured cases on GaN and SiC, ten of this method's conduction edges were within about 0.8 eV, as often high as low. MgO's was about 3 eV too low, and that of an oxide of Al and Ti 1.5 eV too high. So a change in the barrier for electrons between insulators was no better than predicting none. "}, "run_times": ["r²SCAN and HSE06 on the channel's crystal in our DFT code (8 atoms): 8 s on 16 vCPUs (Intel Xeon).", "melt, quench and vibrations of the glass with PET-MAD, 6 runs (115 atoms): 1,498 to 3,510 s each on 4 vCPUs (AMD EPYC, Intel Xeon).", "r²SCAN relaxation of the glass in our DFT code, 6 runs (115 atoms): 99 to 531 s each on 16 vCPUs (AMD EPYC, Intel Xeon).", "levels of the glass in our DFT code, once with HSE06 and twice with dielectric-dependent PBE0, 6 runs (115 atoms): 359 to 813 s each on 16 vCPUs (AMD EPYC, Intel Xeon).", "melt and quench of the insulator on the channel with PET-MAD, 10 runs (290 atoms): 817 to 3,696 s each on 16 vCPUs (AMD EPYC, Intel Xeon).", "r²SCAN relaxation of the stack in our DFT code, 10 runs (386 atoms): 225 to 794 s each on 16 vCPUs (AMD EPYC, Intel Xeon)."]}